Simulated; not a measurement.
{"formula": "AgCd2GaS4", "space_group": "Pmn2_1", "property": "the gap and the moments in a hybrid functional", "method": {"name": "a hybrid functional, starting from the crystal as relaxed in r²SCAN", "program": "dft", "settings": {"hybrid": "PBE0"}, "run_in": "PBE0", "as_run": ["The DFT code calculated the crystal as relaxed in r²SCAN, with no atom moved, in PBE0, which has 25% exact exchange at every range, with the rest of exchange and correlation from PBE."], "in_general": "Bands and any moments are made self-consistent in the hybrid from the ground state's magnetic order, with atoms held and without spin–orbit coupling. The less a crystal screens, the more exact exchange it needs. In our tests against 125 nonmagnetic solids' measured gaps, HSE06 was mostly nearer where PBE0 gave under 5 eV, which averaged 0.5 too wide. PBE0 was nearer above. Beyond 6.5 eV both fell short. The DFT code gives the levels and the moments, and our own scripts find the band edges among them."}, "notes": ["The DFT code calculated the crystal as relaxed in r²SCAN, with no atom moved, in PBE0, which has 25% exact exchange at every range, with the rest of exchange and correlation from PBE."], "structure": {"cell": {"a": 8.178, "b": 6.926, "c": 6.631}, "sites": [["Ag", "2a", 0, 0.1596, 0], ["Cd", "4b", 0.2472, 0.3239, 0.496], ["Ga", "2a", 0, 0.8228, 0.4998], ["S", "2a", 0, 0.1338, 0.6146], ["S", "2a", 0, 0.8201, 0.1557], ["S", "4b", 0.2324, 0.6749, 0.6125]], "relaxed_in": "r²SCAN", "starting_structure": "a measured one from the Crystallography Open Database"}, "values": {"band_gap_by_PBE0_in_eV": 2.88}, "notes_on_the_results": {"notes": ["Band gap (PBE0): 2.88 eV, direct, at Γ. r²SCAN's own gap is 1.59 eV, and direct."]}, "run_times": {"this_calculation": ["PBE0 single point with band energies (16 atoms, 36 k-points, bands at 4 k-points): 89 s on 16 vCPUs (Intel Xeon)."]}}